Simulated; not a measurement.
{"title": "Selective deposition: RuO₄ [ruthenium tetroxide] on a layer of the inhibitor C₆H₆ [benzene] on bare Ru(0001)", "layer": {"each_molecule_binds_by": "C₆H₆ → C₆H₆*", "molecules_in_the_full_cell": 4, "molecules_per_nm2": 2.5, "note": "The layer is taken as given here, whether or not it would form and last at a process's temperature."}, "notation": "A star marks what is bound to the surface, and an inhibitor's group is written as its formula in square brackets.", "series": [{"series": "Selective deposition: RuO₄ [ruthenium tetroxide] on a layer of C₆H₆ [benzene] on each surface", "what_changes": "the surface"}, {"series": "Selective deposition: each precursor on a layer of C₆H₆ [benzene] on bare Ru(0001)", "what_changes": "the precursor"}, {"series": "Selective deposition: RuO₄ [ruthenium tetroxide] on a layer of each inhibitor on bare Ru(0001)", "what_changes": "the inhibitor"}], "method": {"slab": "The slab was cut from the bulk crystal, with 4 atomic layers. The lowest 2 are held at the bulk's places. Its pattern was then repeated in a wider cell. Learned potentials proposed the layer's packing. For this record DFT relaxed all but the 50 held atoms of the slab's 148 (Ru₁₀₀C₂₄H₂₄), in a periodic cell of 13.49 by 13.49 Å at 120° (1.57 nm²) that is 25 Å high. Those atoms and that height are the full layer's.", "dft": "Plane-wave PAW DFT, with a cutoff of 540 eV (around which the plane waves fade out), a 2×2 mesh of k-points shifted from Γ by 0.5 and 0.5 of a step, Gaussian smearing of 0.2 eV and a dipole correction. Each gas is one molecule in a box, at the same cutoff. Structures were converged on r²SCAN+rVV10's own forces, to 0.05 eV/Å, or at worst 0.1, unless a doubt says otherwise, by our optimiser, in which a learned potential only chooses the next point. Each energy is then a single point with a search for lower electronic states, magnetic ones included. The values in optB88-vdW and rev-vdW-DF2 are such single points on r²SCAN+rVV10's structures, and not those methods' own minima or saddles.", "search": "The structures were proposed by the potential PET-MAD (PET-MAD-S 1.6, learned from r²SCAN without spin), with D3(BJ) added. For binding, the whole precursor was dropped on the layer from up to 32 starts, and the lowest were briefly annealed with the layer. A reaction's own start counts as bound too, unless the potential's way in to it has a hump that would hinder it. A lower start behind such a hump is noted, or listed as a reaction if it binds by over 1.8 eV. Each search's energies count from the lowest, in DFT, of a few forms of the layer alone, among them any lower one that it had itself made. These reactions were searched, unless a note says otherwise: the sort that is fastest on the clean face and up to two others, at the roomiest places that the layer leaves, and the likeliest of a few sorts of attack on the inhibitor. For each, the precursor was lowered into the layer from up to 32 starts, held with its bonds half made, and annealed. The lowest structures were climbed to saddles, or scanned along those bonds. Where the top was low, the precursor was also drawn back out by stages, to look for a higher point on its way in. DFT then converged the best path's top and its products, but didn't follow the path between them. A saddle has a negative curvature in DFT along the reacting bonds, and may have soft unstable motions besides. Where none was reached, the top is a structure that springs held, without the springs' energy, which can lie above or below the true saddle. Where the way in has a top too, the values are for the one whose free energy at 500 K is estimated to be higher, and each rate takes whichever is higher by its own method and temperature. A second learned potential also annealed some of the best structures, and its structure is used where DFT found that clearly lower. A lower pose or path, or another reaction altogether, may exist.", "states": "All of these are r²SCAN+rVV10's, unless a key names another method. An atom's number is its place in the cell, and a bonded neighbour is any atom within about 1.3 times the sum of the covalent radii, which at a saddle can be a mere contact. Energies count from the surface before the step, with any arriving gas far away. The dipole is the whole cell's, and is positive where its positive end is on top. The room above a site is the mean distance to the inhibitors' nearest heavy atom from points 1.5, 3 and 4.5 Å above it, each counted up to 6 Å. Positions are those of the precursor and the atoms that hold it, with the vacuum along +z.", "rates": "Rates are by transition-state theory, from each named method's energies on r²SCAN+rVV10's structures, with a value for each temperature. The spread is the range of the methods' logarithms. rev-vdW-DF2 and optB88-vdW are close kin, so their agreement shows little. Gases are ideal, with their translation, rigid rotation, symmetry number and spin. Vibrations from the clean face are r²SCAN+rVV10's harmonic ones for the same sort of state without the inhibitor, so they leave out any entropy that crowding takes. Estimated vibrations come from a rule of ours, which turns a gas's rigid motions into soft vibrations and is fitted to calculated ones, so their prefactors are only typical ones. On 919 calculated states, most of them outside that fit, it misses the free energy's thermal part by 12% on average (about 13-fold in a rate at 280 °C), and by far more with bulky ligands, so it's shifted to match a like calculated state where there is one. Every site is taken to cover 0.2 nm², to match the calculated one, to ignore its neighbours and to trap each molecule that strikes it while it's empty. Desorption follows from that by detailed balance. “At once” marks a constant over kT/h, about 10¹³ s⁻¹, where this theory fails and no spread is given. A reaction's rate is how fast an unreacted site is converted for good, if that were its only reaction. A product can fall back until its by-product leaves, or until a further step uses it up, which is assumed to take a second. Only the time that a site spends unreacted is counted, so a rate can exceed that step's. A reaction with no barrier, whose product lies below the bound molecule, is taken straight from the gas, with no wait as that molecule, so its rate is an upper limit. The rate includes the wait for a molecule, so it can't exceed the collisions, and methods that all reach that limit may still differ on the barrier. Tunnelling, other conformers and a weakly bound molecule's free gliding are left out, so the spread isn't the whole error. These are single steps on an ideal face, and not rates of growth."}, "known_errors": ["This method's transition states missed our check against measurements: r²SCAN+rVV10 put 18 of 19, mostly of small molecules on silicon and metals, lower against the gas than experiments do, and was off by 0.38 eV on average (76% of their mean size, or 3.7 decades in a rate at 250 °C), and rev-vdW-DF2 by 0.30 eV (59%). A second check judged r²SCAN+rVV10's mean errors by pass marks that we fixed beforehand. Its measurements are mostly of small molecules, and its desorptions mostly of weakly bound ones, near 200 K. The 55 free-energy barriers to desorption from metals were 22% off, mostly too high, which passes, but is no better than guessing one value for all (rev-vdW-DF2 was 30% off, mostly too low, and misses). Without Au and Ag r²SCAN+rVV10's error is 32%, which would miss. The 31 on bare oxides and graphite were 18% off, which passes (rev-vdW-DF2 was 29% off, and misses). The 20 prefactors of desorption were 1.5 decades off, mostly too high, which only just passes, but is no better than guessing one value for all. The 16 free-energy barriers to a first reaction on metals were 26% off, mostly too low, which misses (rev-vdW-DF2 was 26% off, mostly too low, and misses). The 14 free-energy barriers to a layer's decomposition on metals were 51% off, mostly too high, which misses, and is no better than guessing one value for all (rev-vdW-DF2 was 50% off, and misses). The worst was four times too high, in a perfect layer that left its fragments no free site, and 3 more layers gave no value. The 10 chances that a precursor reacts at a collision were 4.2 decades off, too high in 8, which misses, and is no better than guessing one value for all (rev-vdW-DF2 was 4.0 decades off, too high in 8, and misses). About half of those references are our estimates from the dose that saturates a face, whereas the calculation is for its best site. The 12 chances that H₂ or CH₄ reacts at a collision with a metal were 1.6 decades off, too high in 12, which passes (rev-vdW-DF2 was 1.0 decades off, too high in 10, and passes). The 43 full layers' densities were 27% off, which misses. On metals the outcome was right for 42 of 43 molecules that react on heating, and 18 of 27 that leave whole, which misses. Another 5 of its slowest cases hadn't ended. No rate was checked for a precursor of Mo, Ru or Hf, on a native oxide, or for any precursor on a layer.", "The layer is one packing in a small periodic cell, on an ideal slab, and a missing molecule repeats in every cell. A real layer has a range of gaps, and boundaries and dirt, and can spread aside to make room. A co-reactant can also change it, as by hydrolysing a silane's remaining ligands. So these numbers don't say whether a real film grows. No barrier in a layer has been checked against a measurement.", "Forty cases on layers were searched again, from another seed and with twice the effort. In r²SCAN+rVV10, 76 bound states moved by 0.06 eV on average (5% of the binding), and three were lower by 0.2 to 0.9 eV. 126 reactions' tops moved by 0.15 eV (13% of their mean distance from the gas's level): 12 were lower by 0.2 to 1.3 eV, and 14 higher by 0.2 to 1.0. So the fastest rate at 250 °C moved over a hundredfold on 17 of 75 faces. Both searches share their potentials and their rules for sites, and can miss the same path.", "Outside the rates, energies are electronic ones, extrapolated to no smearing, with no zero-point, thermal or entropy terms and no spin–orbit coupling. They hold for this slab and coverage, and the slab's size wasn't varied for this case.", "These are calculated steps on ideal slabs, and no forecast of whether or where a film grows, even where the methods agree. A rule that we built on such steps called 22 of 50 published cases of selective deposition rightly (44%), where always saying “no selectivity” gets 25."], "on_the_full_layer": {"the_layer_alone": {"room_above_the_roomiest_site_Å": 2.6, "work_function_eV": 3.48, "dipole_e_Å": 1.42}, "binding": {"value": {"quantity": "adsorption energy of the whole precursor, which is negative where it binds", "eV": {"r²SCAN+rVV10": -2.21, "optB88-vdW": -1.71, "rev-vdW-DF2": -1.54}, "agreement": "The slab's 3 methods with dispersion agree on the sign, and span 0.67 eV, or 30% of r²SCAN+rVV10's value."}, "held_by": "bonding of its O to the face's Ru", "shortest_distances_Å": {"its O to the face's Ru": 2.19}, "height_of_its_Ru_above_the_undisturbed_layer's_highest_heavy_atom_Å": 1.4, "bader_charge_of_the_bound_molecule_e": -1.34}, "reactions": [{"sort": "scission of its Ru–O bond", "equation": "RuO₄ → RuO₃* + O*", "outcome": "The learned potential found no barrier to the change of bonds, and DFT didn't test that.", "doubts": ["Some of these results are doubtful; see the notes after them."], "values": [{"quantity": "reaction energy with all the products on the surface, from the layer and the gas apart", "eV": {"r²SCAN+rVV10": -4.75, "optB88-vdW": -4.46, "rev-vdW-DF2": -4.11}, "agreement": "The slab's 3 methods with dispersion agree on the sign, and span 0.64 eV, or 13% of r²SCAN+rVV10's value."}], "states": [{"state": "the products on the surface", "energy_eV": -4.75, "lengths_Å": {"Ru149–O150": 3.1, "O150–Ru76": 2.05}, "height_of_its_Ru_above_the_undisturbed_layer's_highest_heavy_atom_Å": -0.1, "bonded_neighbours_Å": {"Ru76": "O150 2.05, O152 2.09, 10 Ru at 2.65 to 2.79", "Ru149": "O153 1.68, O151 1.99, O152 1.99, Ru85 2.44, Ru80 2.71, Ru76 2.74", "O150": "Ru77 1.98, Ru81 2.00, Ru76 2.05"}, "bader_charges_e": {"Ru76": 0.41, "Ru149": 1.22, "O150": -0.94}, "work_function_eV": 4.03, "dipole_e_Å": 0.95}], "positions_Å": {"the products on the surface": "Ru76 12.19 0.78 12.47; Ru77 9.41 0.77 12.32; Ru80 14.84 0.76 12.38; Ru81 10.80 3.16 12.35; Ru84 16.14 3.09 12.34; Ru85 13.50 3.24 12.30; Ru96 13.50 -1.54 12.28; Ru149 13.63 2.05 14.43; O150 10.68 1.59 13.59; O151 15.56 1.92 13.97; O152 13.54 0.13 13.93; O153 13.14 2.91 15.79"}, "notes_on_the_results": {"doubts": ["The search moved inhibitors by up to 4.9 Å across the face, and the energies include that. No barrier to those moves was calculated, so the layer may block more than this shows.", "In the products on the surface, 1 of the layer's groups had risen over 1.5 Å from the face. Its energy includes that, but no barrier to it was calculated."]}}], "not_searched": ["No further reaction was searched, since in the learned potential the precursor reacts freely with the face itself."], "rates": {"celsius": [150, 250, 350], "gas_pressure_Pa": 10, "log10_collisions_with_a_site_per_second": [4.3, 4.3, 4.2], "the_whole_molecule": {"vibrations": "estimated", "entropy_of_adsorption_J_per_mol_K_at_250_C_and_1_bar": -175, "desorption": {"log10_prefactor_per_second_at_250_C": 17.2, "arrhenius_activation_energy_eV_at_250_C": {"r²SCAN+rVV10": 2.16, "rev-vdW-DF2": 1.49, "optB88-vdW": 1.66}, "log10_rate_constant_per_second": {"r²SCAN+rVV10": [-8.6, -3.6, -0.3], "rev-vdW-DF2": [-0.6, 2.9, 5.1], "optB88-vdW": [-2.6, 1.2, 3.8], "spread": [8.0, 6.5, 5.4]}}, "log10_share_of_sites_taken_if_it_did_not_react": {"r²SCAN+rVV10": [0.0, 0.0, 0.0], "rev-vdW-DF2": [0.0, 0.0, -1.0], "optB88-vdW": [0.0, 0.0, -0.1], "spread": [0.0, 0.0, 1.0]}}, "reactions": [{"equation": "RuO₄ → RuO₃* + O*", "note": "No barrier was found on the path to its product, so its rate is an upper limit.", "vibrations": "from the clean face and estimated", "log10_chance_that_a_colliding_molecule_reacts_before_it_leaves": {"r²SCAN+rVV10": [0.0, 0.0, 0.0], "rev-vdW-DF2": [0.0, 0.0, 0.0], "optB88-vdW": [0.0, 0.0, 0.0], "spread": [0.0, 0.0, 0.0]}, "log10_rate_per_site_per_second": {"r²SCAN+rVV10": [4.3, 4.3, 4.2], "rev-vdW-DF2": [4.3, 4.3, 4.2], "optB88-vdW": [4.3, 4.3, 4.2], "spread": [0.0, 0.0, 0.0]}}]}}, "on_the_layer_with_one_molecule_missing": {"the_layer_alone": {"room_above_the_roomiest_site_Å": 3.2, "work_function_eV": 3.46, "dipole_e_Å": 1.46}, "binding": {"value": {"quantity": "adsorption energy of the whole precursor, which is negative where it binds", "eV": {"r²SCAN+rVV10": -4.82, "optB88-vdW": -4.37, "rev-vdW-DF2": -4.22}, "agreement": "The slab's 3 methods with dispersion agree on the sign, and span 0.60 eV, or 12% of r²SCAN+rVV10's value."}, "held_by": "bonding of its O to the face's Ru", "shortest_distances_Å": {"its O to the face's Ru": 1.96}, "height_of_its_Ru_above_the_undisturbed_layer's_highest_heavy_atom_Å": 0.6, "bader_charge_of_the_bound_molecule_e": -1.57}, "reactions": [{"sort": "scission of its Ru–O bond", "equation": "RuO₄ → RuO₃* + O*", "outcome": "Its products didn't keep their bonds as DFT relaxed them."}, {"sort": "the reaction of a pose as DFT relaxed it", "equation": "RuO₄ → its products* (Ru–O parted)", "outcome": "A pose that the learned potential had reached from the gas, with springs keeping the precursor whole, reacted as DFT relaxed it. No barrier before that pose was searched for.", "values": [{"quantity": "reaction energy with all the products on the surface, from the layer and the gas apart", "eV": {"r²SCAN+rVV10": -6.02, "optB88-vdW": -5.4, "rev-vdW-DF2": -5.32}, "agreement": "The slab's 3 methods with dispersion agree on the sign, and span 0.70 eV, or 12% of r²SCAN+rVV10's value."}], "states": [{"state": "the products on the surface", "energy_eV": -6.02, "height_of_its_Ru_above_the_undisturbed_layer's_highest_heavy_atom_Å": 0.1, "bonded_neighbours_Å": {"Ru137": "O138 1.70, O139 1.82, O141 1.82, Ru82 2.57, Ru87 2.75, Ru83 2.94"}, "bader_charges_e": {"Ru137": 1.45}, "work_function_eV": 3.94, "dipole_e_Å": 1.03}], "positions_Å": {"the products on the surface": "Ru77 9.46 0.77 12.30; Ru78 6.74 0.74 12.33; Ru82 8.13 3.12 12.41; Ru83 5.34 3.13 12.37; Ru87 6.76 5.52 12.36; Ru137 7.07 3.95 14.60; O138 8.26 3.51 15.73; O139 6.72 5.71 14.34; O140 8.12 1.47 13.59; O141 5.47 3.10 14.36"}}], "not_searched": ["No further reaction was searched, since in the learned potential the precursor reacts freely with the face itself."], "note_on_the_rates": "The bound precursor hardly leaves at these temperatures, so its metal is taken up however slowly it then reacts.", "rates": {"celsius": [150, 250, 350], "gas_pressure_Pa": 10, "log10_collisions_with_a_site_per_second": [4.3, 4.3, 4.2], "the_whole_molecule": {"vibrations": "estimated", "entropy_of_adsorption_J_per_mol_K_at_250_C_and_1_bar": -185, "desorption": {"log10_prefactor_per_second_at_250_C": 17.7, "arrhenius_activation_energy_eV_at_250_C": {"r²SCAN+rVV10": 4.8, "rev-vdW-DF2": 4.2, "optB88-vdW": 4.35}, "log10_rate_constant_per_second": {"r²SCAN+rVV10": [-39.5, -28.6, -21.1], "rev-vdW-DF2": [-32.3, -22.7, -16.3], "optB88-vdW": [-34.1, -24.2, -17.5], "spread": [7.2, 5.9, 4.8]}}, "log10_share_of_sites_taken_if_it_did_not_react": {"r²SCAN+rVV10": [0.0, 0.0, 0.0], "rev-vdW-DF2": [0.0, 0.0, 0.0], "optB88-vdW": [0.0, 0.0, 0.0], "spread": [0.0, 0.0, 0.0]}}, "reactions": [{"equation": "RuO₄ → its products* (Ru–O parted)", "note": "No barrier was found on the path to its product, so its rate is an upper limit.", "vibrations": "estimated", "log10_chance_that_a_colliding_molecule_reacts_before_it_leaves": {"r²SCAN+rVV10": [0.0, 0.0, 0.0], "rev-vdW-DF2": [0.0, 0.0, 0.0], "optB88-vdW": [0.0, 0.0, 0.0], "spread": [0.0, 0.0, 0.0]}, "log10_rate_per_site_per_second": {"r²SCAN+rVV10": [4.3, 4.3, 4.2], "rev-vdW-DF2": [4.3, 4.3, 4.2], "optB88-vdW": [4.3, 4.3, 4.2], "spread": [0.0, 0.0, 0.0]}}]}}, "run_times": ["annealing of the layer with the learned potential PET-MAD and D3(BJ), 2 runs (136 to 148 atoms): 317 to 379 s each on 16 vCPUs (AMD EPYC).", "search for the precursor's poses on the layer with the learned potential PET-MAD and D3(BJ), 2 runs (141 to 153 atoms): 483 to 616 s each on 16 vCPUs (AMD EPYC).", "search for the precursor's reaction in the layer with the learned potential PET-MAD and D3(BJ), 2 runs (141 to 153 atoms): 1,499 to 2,230 s each on 16 vCPUs (AMD EPYC).", "r²SCAN+rVV10 relaxation of a molecule in the DFT code, with the learned potential PET-MAD choosing the steps (5 atoms): 27 s on 8 vCPUs (AMD EPYC).", "r²SCAN+rVV10 single point of a molecule in the DFT code, with a search for lower electronic states (5 atoms): 35 s on 8 vCPUs (AMD EPYC).", "r²SCAN+rVV10 relaxation, with the learned potential PET-MAD choosing the steps, 8 runs (136 to 153 atoms): 117 to 730 s each on 16 vCPUs (AMD EPYC, Intel Xeon).", "anneals by molecular dynamics, and relaxations with a learned potential, and not DFT, 3 runs (141 to 153 atoms): 158 to 171 s each on one shared H100.", "r²SCAN+rVV10 single point, with a search for lower electronic states, 8 runs (136 to 153 atoms): 1,831 to 5,102 s each on 16 vCPUs (AMD EPYC, Intel Xeon).", "r²SCAN+rVV10 relaxation, with the learned potential PET-MAD choosing the steps (153 atoms): 516 s on 32 vCPUs (AMD EPYC).", "r²SCAN+rVV10 single point, with a search for lower electronic states, 2 runs (141 to 153 atoms): 878 to 1,157 s each on 32 vCPUs (Intel Xeon).", "rev-vdW-DF2 single point, with a search for lower electronic states, 5 runs (136 to 153 atoms): 480 to 1,049 s each on 16 vCPUs (AMD EPYC).", "optB88-vdW single point, with a search for lower electronic states, 5 runs (136 to 153 atoms): 517 to 2,297 s each on 16 vCPUs (AMD EPYC, Intel Xeon).", "rev-vdW-DF2 single point of a molecule in the DFT code, with a search for lower electronic states (5 atoms): 14 s on 8 vCPUs (AMD EPYC).", "optB88-vdW single point of a molecule in the DFT code, with a search for lower electronic states (5 atoms): 13 s on 8 vCPUs (AMD EPYC).", "rev-vdW-DF2 single point, with a search for lower electronic states, 3 runs (141 to 153 atoms): 360 to 1,234 s each on 32 vCPUs (AMD EPYC, Intel Xeon).", "optB88-vdW single point, with a search for lower electronic states, 3 runs (141 to 153 atoms): 433 to 867 s each on 32 vCPUs (Intel Xeon).", "r²SCAN+rVV10 held relaxation, with the learned potential PET-MAD choosing the steps, 2 runs (141 atoms): 224 to 801 s each on 16 vCPUs (AMD EPYC).", "r²SCAN+rVV10 held relaxation, with the learned potential PET-MAD choosing the steps (141 atoms): 836 s on 32 vCPUs (AMD EPYC)."]}